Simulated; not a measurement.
{"formula": "NaMnI3", "space_group": "P2_1/m", "property": "magnetic ordering temperature, exchange couplings and magnons", "method": {"name": "r²SCAN+U+rVV10 (U = 1.7 eV on Mn) fit to collinear orders' energies, with a classical Monte Carlo", "program": "The DFT code and UppASD 6.0.2", "known_error": "On oxides and fluorides with a U it was mostly too low, and came within a quarter of the measured ordering temperature for 7 of 9 in our first test but only 1 of 11 in a second, where it gave 0.1 to 2 times the measured one, and it was far too high for a ferromagnetic iodide."}, "notes": ["These values belong to the calculated collinear order, which may well not be the real one, and another order would have others.", "The couplings are from the energies of collinear orders, with the relaxed crystal held. 15 runs were made, in cells of up to 20 atoms. The k-meshes have 16 to 30 points.", "The Curie–Weiss temperature is much rougher than an ordering temperature, and can have the wrong sign where couplings compete.", "With the same couplings, quantum spins S would have mean-field and Curie–Weiss temperatures (S + 1)/S times as large as these classical ones.", "With a U the couplings and magnons may still be too strong. Classical spins order too low, which can hide that in the temperature.", "The values leave out spin–orbit coupling.", "The remaining notes are on the crystal's structure and ground state.", "In our tests on five chlorides and bromides, the gap in r²SCAN with a U was up to 1.5 eV too narrow.", "With spin–orbit coupling a gap in r²SCAN+U+rVV10 is usually too narrow, so it needn't be nearer the real one than the gap without.", "r²SCAN+U+rVV10 can choose the wrong magnetic order, or give one to a crystal that really has none."], "caution": "Some of these results are doubtful; see the notes after them.", "values": {"neel_temperature_K": null}, "structure": {"cell": {"a": 7.603, "b": 4.278, "c": 10.696, "beta": 103.07}, "sites": [["Na", "2e", 0.2209, 0.25, 0.479], ["Mn", "2e", 0.3585, 0.25, 0.8424], ["I", "2e", -0.0007, 0.25, 0.6939], ["I", "2e", 0.5348, 0.25, 0.3256], ["I", "2e", 0.7262, 0.25, 0.9945]], "relaxed_in": "r²SCAN+U+rVV10 (U = 1.7 eV on Mn)", "starting_structure": "a calculated one from the Alexandria database"}, "ground_state": {"method": "r²SCAN+U+rVV10", "program": "dft", "energy_above_hull_meV_per_atom": 40, "magnetic_order": "antiferromagnetic"}, "notes_on_the_results": {"notes": ["The fit is too poor for any of the figures below to be given as a value. Such a misfit comes from couplings of more than two spins, from orbitals that are filled differently in different orders, or from longer couplings than could be fitted.", "They are fitted to E = −Σ J e·e over pairs of unit vectors, so a positive J favours parallel spins. There are 6 couplings, out to 8.4 Å, which take in those of longer bonds. Of the couplings, 2 are too small to tell from none, and taken as none. The fit has no separate term for one bond within that reach, at 7.34 Å, so its coupling is either missing or taken in by others. The fit misses the energies by 0.23 meV per spin, where those energies span 3.3 meV per spin. The spins are Mn 5.0 μB, by the orders' net moments.", "The chief couplings in meV, each with the first atom's number of such neighbours and how their spins lie: Mn–Mn +1.35 (2 at 4.16 Å, parallel), −0.32 (2 at 4.28 Å, parallel), −0.24 (2 at 8.36 Å, opposed), −0.16 (2 at 8.36 Å, parallel).", "All of one atom's couplings add up to: Mn +2.22 meV. In such a sum each counts as positive where it favours this order. In the model, parallel spins lie 0.48 meV per spin above this order, with the structure held.", "Cooled in UppASD, the model ends in another collinear order, 0.31 meV per spin below this order. That gain is 21.9% of the cooled state's energy. In that state the Mn–Mn pairs at 8.36 Å that are parallel in this order have a mean cosine of −1.00. The gain is under twice what the fit misses its own energies by, so it doesn't show which state is really lower.", "In a classical Monte Carlo (UppASD) the cooled state orders at 5.3 K, against 11 K in mean field. That state isn't the collinear order that was calculated. The order's stiffness depends on distant couplings, which stand in for all longer ones, so the Monte Carlo's figure is rough. The Curie–Weiss temperature is +4.9 K for these classical spins.", "The remaining notes are on the crystal's structure and ground state.", "The ground state's band edges weren't searched for again with spin–orbit coupling, so its gap with that may be too wide."]}, "run_times": {"this_property": ["r²SCAN+U+rVV10 single point, 13 runs (20 atoms, spin-polarised): from 8 s (18 k-points) to 45 s (16 k-points) on 16 vCPUs (Intel Xeon), summing to 3.3 min.", "r²SCAN+U+rVV10 single point, 2 runs (10 atoms, 30 k-points, spin-polarised): 35 to 37 s each on 4 vCPUs (Intel Xeon).", "UppASD, classical Heisenberg Monte Carlo temperature scan with the model's ground state (4 spins and 16 couplings per cell, supercells of some thousands of spins): 40 s on 16 vCPUs (AMD EPYC).", "Together these used 68 vCPU-minutes."]}}